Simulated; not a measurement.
{"step": "H2O2* + Cl* → OOH* + HCl*", "face": "Co(0001)", "about": "Part of a network of reactions for the thermal atomic layer deposition of Co on itself. The slab was cut from the crystal at rev-vdW-DF2's lattice (a = 2.478, c = 4.003 Å), and is 6.0 Å thick, with its lowest 50% of atoms held. It's a magnet in rev-vdW-DF2, with up to 1.7 μB on an atom, and the learned potentials that proposed its structures take no spin. In rev-vdW-DF2's tests of this slab with Cl, CO and an adatom, a finer k-mesh than the energies' moved an energy of adsorption by up to 0.02 eV (1.2%), a wider cell (where the site was the same) by 0.01 eV (0.7%), and more held layers by 0.02 eV (0.9%), where the percentages are of those energies' mean size. r²SCAN+rVV10 makes the clean slab a stronger magnet than rev-vdW-DF2 does (1.80 μB an atom against 1.67), and can stand apart on it: counted from CH₄ and H₂, it puts a C atom 0.67 eV higher, against at most 0.13 on the pure metals without spin.", "method": "Plane-wave PAW DFT in our DFT code. rev-vdW-DF2 made the structures and vibrations, from starts that learned potentials proposed, and r²SCAN+rVV10, optB88-vdW and RPBE are single points on those structures. optB88-vdW is close kin to rev-vdW-DF2, so their agreement shows little, and RPBE has no dispersion, so it binds large fragments too weakly. A star marks what is adsorbed. Each fragment is alone in its cell on a clean face, where a film that grows is crowded and rough. Energies are electronic, with no zero-point energy unless they say so. The slab is Co64, with its lowest 32 atoms held, in a cell of 0.85 nm² by 22.5 Å, with a dipole correction. Its k-mesh is 2×2 shifted for structures and 3×3 shifted for energies, which are extrapolated from a Gaussian smearing of 0.2 eV. Each energy had a search for lower electronic states. rev-vdW-DF2's also tested for a magnet, and the other methods have spin only where it found one. Wavenumbers are with the slab held still, so by the reduced mass the stretch of a bond to one of its atoms is too low, by up to about half where that atom is much the lighter. Reactants and products are each at their lowest found, and apart, from runs that aren't among those timed here. Atoms count as bonded within 1.22 times the sum of their covalent radii plus 0.1 Å, and hollows of different stacking aren't told apart.", "search": "The learned potential PET-MAD began 36 scans and 80 guesses with the bonds half made, and refined the lowest. Another learned potential climbed from 32 copies of the lowest tops. DFT tried 2 of the lowest paths, and a lower one may exist. Moves between sites and conformers are taken to be faster than the step. One calculator jumped between all these structures, which is the likely cause of any warning on its trajectory's energy.", "known_errors": ["Against 15 barriers of small molecules on Ru, Rh, Ir and NiAl, derived from measurements (three are those of functionals that match molecular beams, one of them RPBE), the mean absolute error was 0.41 eV (46% of the mean size) in rev-vdW-DF2, 0.50 (55%) in r²SCAN+rVV10, 0.35 (39%) in optB88-vdW and 0.16 (18%) in RPBE. On average rev-vdW-DF2 put the 7 from the gas 0.56 eV (77%) too low, the 5 splittings on the surface 0.29 eV (31%) too low and the 3 recombinations 0.28 eV (22%) too high. In rev-vdW-DF2, 29 differences between them of over 0.2 eV (0.87 on average) were 58% off, and 86% had the right sign. So rev-vdW-DF2 missed our pass mark (0.2 eV and 25%, with differences under 50% off and 85% right in sign). RPBE met it. Trends between faces are barely tested. No measured case had a halogen, a precursor or a large ligand, or was on Mo or a silicide.", "A random 162 steps were searched again on PET-MAD alone, about three times as hard and from another seed. In rev-vdW-DF2 its top was over 0.1 eV lower (about 14% of a typical barrier) in 24, and that much higher in 11. Only 10 of the lower ones were converged saddles that lead to the products, and those were at most 0.5 eV lower.", "As a test of the program alone, VASP made r²SCAN+rVV10 single points on the same structures for 1099 steps of smaller fragments without spin. Its barriers differed from our DFT code's by a mean 0.004 eV (0.6% of their mean size), and by at most 0.03."], "outcome": "On the lowest proposed path DFT couldn't converge this step's saddle, so the barrier is only an estimate, which may be too high or too low. The top is no stationary point: DFT relaxed it with its reacting coordinates held where PET-MAD's path was highest, and with springs on any other bond within the adsorbate that was about to part. Its distances from the slab were held too, as a first relaxation slid away from that point or was otherwise unsound. ", "in_rev-vdW-DF2": {"apart": {"H2O2*": "O to 1 Co", "Cl*": "Cl to 3 Co", "HCl*": "Cl to 1 Co"}, "at_the_top": {"bonds_to_the_slab_Å": {"O1–Co(s)": [1.95], "O3–Co(s)": [1.87], "Cl5–Co(s)": [2.38, 2.52]}, "own_bonds_Å": {"O1–H2": 0.99, "O1–O3": 1.53, "H4–Cl5": 1.37}, "bader_charge_e": -0.68, "bader_charges_e": {"O1": -0.65, "H2": 0.55, "O3": -0.58, "H4": 0.39, "Cl5": -0.39}, "work_function_eV": {"clean": 5.21, "with_it": 4.63}, "d_band_centre_of_the_bonded_atoms_when_clean_eV": -1.39, "moment_of_the_cell_μB": {"clean": 106.89, "with_it": 106.49}, "largest_move_of_a_slab_atom_Å": 0.11, "wavenumbers_cm-1": "249i 135i 23 56 113 150 173 358 438 525 609 736 1111 1803 3454", "structure_Å": "O1 0.00 0.00 1.96; H2 -0.10 -0.92 2.30; O3 -1.45 0.45 1.76; H4 -2.67 -0.48 2.36; Cl5 -3.79 -1.26 2.18; Co(s) 0.57 -0.09 0.09; Co(s) -1.89 -0.03 0.01; Co(s) -3.20 -2.21 0.08; Co(s) -4.45 -0.08 0.05"}}, "notes": ["OOH* has no energy, as it relaxed to OH* + O*."], "run_times": ["a search for a fragment's poses with the learned potential PET-MAD (68 atoms): 395 s on 16 vCPUs (Intel Xeon).", "a search for a step's saddles with the learned potential PET-MAD (69 atoms): 4,080 s on 16 vCPUs (Intel Xeon).", "rev-vdW-DF2 search for a saddle and its ends in our DFT code, with the learned potential PET-MAD choosing the steps, 2 runs (69 atoms): 2,552 to 3,482 s each on 16 vCPUs (Intel Xeon).", "rev-vdW-DF2 relaxation of a slab in our DFT code (64 atoms): 82 s on 16 vCPUs (Intel Xeon).", "rev-vdW-DF2 single point on a slab in our DFT code, with a search for lower electronic states, 3 runs (64 to 69 atoms): 138 to 341 s each on 16 vCPUs (Intel Xeon).", "r²SCAN+rVV10 single point on a slab in our DFT code, with a search for lower electronic states, 2 runs (64 to 69 atoms): 241 to 1,070 s each on 16 vCPUs (AMD EPYC, Intel Xeon).", "optB88-vdW single point on a slab in our DFT code, with a search for lower electronic states, 2 runs (64 to 69 atoms): 211 to 277 s each on 16 vCPUs (AMD EPYC, Intel Xeon).", "RPBE single point on a slab in our DFT code, with a search for lower electronic states, 2 runs (64 to 69 atoms): 124 to 166 s each on 16 vCPUs (AMD EPYC, Intel Xeon).", "searches for saddles and their ends with a learned potential, and not DFT (69 atoms): 24 s on one shared H100.", "rev-vdW-DF2 relaxation of a held top in our DFT code, with the learned potential PET-MAD choosing the steps (69 atoms): 97 s on 16 vCPUs (AMD EPYC).", "rev-vdW-DF2 force constants of an adsorbate by finite differences in our DFT code (69 atoms): 856 s on 16 vCPUs (AMD EPYC)."]}